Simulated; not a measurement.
{"formula": "SrInSn3", "space_group": "Pnma", "property": "relaxed structure and formation energy", "method": {"name": "r²SCAN", "program": "dft", "known_error": "On alloys and other crystals with few anions or none in our tests, it missed measured formation enthalpies by 0.05 eV per atom and volumes by 1.5% on average. Its competing phases and elements may have used any of our builds. Put on one zero, their energies agreed within 0.13 meV per atom in nine of ten, but about one magnetic run in fifty ended in another state."}, "notes": ["The values with spin–orbit coupling rest on a further run, with no atom moved. All the others leave it out.", "The hull is built from a list of measured and predicted phases of these elements, in the same method. Most of those were relaxed by a learned potential and then loosely by DFT, which in a few left the potential's cell as it was.", "The states at the Fermi level are averaged over about 0.1 eV.", "A label such as Sn1 counts that element's sites, in the structure's order.", "The formation energy is relative to fcc Sr (ferromagnetic in r²SCAN, unlike the real metal; the moments lower that metal by about 8 meV per Sr atom), tetragonal In and grey Sn.", "Our list of phases has no other structure of this formula, so none was compared.", "r²SCAN puts grey tin, the reference for Sn, about 0.1 eV per atom too far below white tin, the metal (against the real difference in Mehl et al., arXiv:2010.07168). So a metal's formation energy can be about 0.1 eV too high for each Sn atom, as our fit to measured intermetallics also finds, with a wide scatter. That changes its energy above the hull only where elemental Sn is a competing phase."], "structure": {"cell": {"a": 6.847, "b": 12.976, "c": 6.825}, "sites": [["Sr", "4a", 0, 0, 0], ["In", "4c", 0.1788, 0.25, 0.1548], ["Sn", "4c", 0.3616, 0.25, 0.6648], ["Sn", "8d", -0.0161, 0.6125, 0.5037]], "relaxed_in": "r²SCAN", "before_relaxation": {"source": "a calculated one from the Alexandria database", "space_group": "Pnma", "cell": {"a": 6.683, "b": 13.579, "c": 6.788}, "sites": [["Sr", "4a", 0, 0, 0], ["In", "4c", 0.1512, 0.25, 0.157], ["Sn", "4c", 0.3243, 0.25, 0.6715], ["Sn", "8d", 0.0028, 0.6094, 0.5083]]}}, "values": {"formation_energy_eV_per_atom": -0.264, "energy_above_hull_meV_per_atom": 116, "cohesive_energy_eV_per_atom": 3.06, "band_gap_eV": 0.0, "states_at_fermi_level_per_eV_per_atom": 0.5, "unenhanced_sommerfeld_coefficient_mJ_per_K2_per_mol_of_atoms": 1.18, "density_g_per_cm3": 6.12, "volume_Å3_per_atom": 30.31, "magnetic_order": "none", "formation_energy_with_spin_orbit_eV_per_atom": -0.265, "band_gap_with_spin_orbit_eV": 0.0, "states_at_fermi_level_with_spin_orbit_per_eV_per_atom": 0.5, "dimensions_of_bonding": 3, "is_polar": false, "nearest_neighbours_Å": {"Sn–Sn": 2.93, "In–Sn": 3.08, "Sr–Sn": 3.56}, "neighbours": {"Sr": "10 Sn at 3.56 to 3.82 Å and 2 In at 3.62 Å", "In": "7 Sn (5 at 3.08 to 3.14 and 2 at 3.57 to 3.70 Å), 2 Sr at 3.62 Å and 2 In at 3.66 Å", "Sn1": "3 In (1 at 3.08, 1 at 3.57 and 1 at 3.70 Å), 6 Sn (2 at 3.11, 2 at 3.18 and 2 at 3.62 Å) and 2 Sr at 3.56 Å", "Sn2": "3 Sn (1 at 2.93, 1 at 3.11 and 1 at 3.18 Å), 2 In at 3.10 and 3.14 Å and 4 Sr at 3.62 to 3.82 Å [1 more Sn at 3.57 Å]"}, "lowest_mixture_of_other_formulas": [{"formula": "SrInSn", "space_group": "P6_3/mmc", "share_of_atoms": 0.6, "formation_energy_eV_per_atom": -0.633, "structure_is_by_analogy": true}, {"formula": "Sn", "share_of_atoms": 0.4}], "energy_above_that_mixture_meV_per_atom": 116}, "notes_on_the_results": {"notes": ["DFT reaches this structure both by itself and after a learned potential has taken the relaxation's first steps. No distortion of lower symmetry was looked for, except any that an order of spins or orbitals brings, so the crystal may be unstable against one.", "No moments survive from a start with parallel spins."]}, "run_times": {"relaxation_and_ground_state": ["The learned potential PET-MAD, first guess at the structure, which DFT may not use (20 atoms): 12 s on 4 vCPUs (AMD EPYC).", "r²SCAN single point, 2 runs (20 atoms, 18 k-points, spin-polarised): 61 s each on 4 vCPUs (Intel Xeon).", "r²SCAN single point, 3 runs (20 atoms): from 14 s (75 k-points, light settings) to 17 s (150 k-points) on 16 vCPUs (Intel Xeon), summing to 47 s.", "r²SCAN relaxation, 4 runs (20 atoms): from 9 s (24 k-points, 4 steps) to 76 s (64 k-points, 10 steps) on 16 vCPUs, summing to 3.0 min.", "r²SCAN single point with band energies (20 atoms, 72 k-points, bands at 107 k-points): 58 s on 16 vCPUs (Intel Xeon).", "r²SCAN single point with density of states (20 atoms, 54 k-points, 432-point k-mesh for the density of states): 27 s on 16 vCPUs (Intel Xeon).", "r²SCAN+SOC single point with density of states (20 atoms, 54 k-points, 432-point k-mesh for the density of states): 1.9 min on 16 vCPUs (Intel Xeon).", "Together these used 2.0 vCPU-hours."]}}